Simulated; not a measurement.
{"formula": "CsNa2SbO4", "space_group": "I-42m", "property": "spin–orbit splittings at the band edges", "method": {"name": "r²SCAN with spin–orbit coupling", "program": "dft", "known_error": "In our tests on 11 semiconductors with no atom heavier than tellurium, r²SCAN's split-off energies were typically 5% under the measured ones (in Carrier and Wei, arXiv:cond-mat/0403409), while its gaps are usually too narrow, and its spin splittings have had only one test against measurement (Sakano et al., arXiv:1205.3005)."}, "notes": ["The bands, and so the gap, were made self-consistent with spin–orbit coupling, with no atom moved.", "The remaining notes are on the crystal's structure and ground state.", "The gap in r²SCAN is typically 20 to 30% too narrow, by our tests."], "structure": {"cell": {"a": 6.032, "c": 7.985}, "sites": [["Cs", "2a", 0, 0, 0], ["Na", "4d", 0, 0.5, 0.25], ["Sb", "2b", 0, 0, 0.5], ["O", "8i", 0.1794, 0.1794, 0.3615]], "relaxed_in": "r²SCAN", "starting_structure": "a calculated one from the Alexandria database"}, "values": {"r²SCAN_gap_without_the_coupling_eV": 3.18, "r²SCAN_gap_with_the_coupling_eV": 3.13, "valence_top_at": "Γ", "conduction_bottom_at": "Γ", "valence_spin_splitting_meV": 0, "valence_spin_splitting_coefficient_α_eV_Å": "under 0.05", "conduction_spin_splitting_meV": 0, "conduction_spin_splitting_coefficient_α_eV_Å": "under 0.05"}, "ground_state": {"method": "r²SCAN", "program": "dft", "energy_above_hull_meV_per_atom": 75, "magnetic_order": "none"}, "notes_on_the_results": {"notes": ["Without the coupling, neither edge is a threefold level that lies clear of the other bands, so no split-off energy is given.", "Spins at the valence edge: the band's two branches lie within 1 meV of each other. Near Γ they have no splitting that is linear in k, or one with a coefficient under 0.05 eV Å.", "Spins at the conduction edge: the band's two branches lie within 1 meV of each other. Near Γ they have no splitting that is linear in k, or one with a coefficient under 0.05 eV Å."]}, "run_times": {"this_property": ["r²SCAN+SOC single point with band energies (8 atoms, 75 k-points, with a search for the band edges over many further k-points): 7 s on 16 vCPUs (AMD EPYC)."]}}